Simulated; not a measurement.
{"formula": "Bi3Te2S", "space_group": "P-3m1", "property": "orbital make-up of the electronic states", "method": {"name": "r²SCAN+rVV10, with Löwdin's projections of the states", "program": "our DFT code", "known_error": "In our tests on 61 crystals, our DFT code and VASP agreed within 0.05 eV on a centre and 1 point on a share nine times in ten, but another choice of orbitals often changes a share by 10 to 60% of itself, and typically moves a centre by 0.1 eV, or by 0.3 for an early metal's d and 0.7 for a metal's p."}, "notes": ["Our DFT code projects the states on free atoms' orbitals, made orthogonal by Löwdin's method, and our own script averages over energy, so counts and shares are approximate.", "A shell's centre is the mean energy of the middle 80% of its filled states, over all its element's atoms, and its marks are the means around their 10% and 90% points. Its count includes its share of the bonds, so a formally empty shell has one too.", "Energies are from the Fermi level, and states are counted down to −17 eV. A shell may have gaps between its marks, so its centre is a mean and needn't be a level. Weight in a distant band can pull a mark far out, and the centre too.", "Densities of states are of both spins, and are converged to about 5%, except beside narrow peaks and in dips. Those at the Fermi level are averaged over about 0.1 eV, so beside a steep edge they take in its tail.", "The rest of the states lies in shells that aren't named, such as most elements' outer s, or in no orbital, as between the atoms.", "These states are calculated without spin–orbit coupling, which would split Bi 6p and Te 5p.", "The remaining notes are on the crystal's structure and ground state.", "The ground state's two gaps alone don't show whether spin–orbit coupling has inverted the bands."], "caution": "The crystal's structure or ground state is in some doubt; see the notes after the results.", "structure": {"cell": {"a": 4.318, "c": 24.027}, "sites": [["Bi", "2c", 0, 0, 0.1036], ["Bi", "2d", "1/3", "2/3", 0.2763], ["Bi", "2d", "1/3", "2/3", 0.5354], ["Te", "2c", 0, 0, 0.3502], ["Te", "2d", "1/3", "2/3", 0.8094], ["S", "2d", "1/3", "2/3", 0.0527]], "relaxed_in": "r²SCAN+rVV10", "starting_structure": "a calculated one from the Materials Project"}, "values": {"filled_shells": {"Bi 6s": {"electrons_per_atom": 1.9, "centre_eV": -11.3, "lower_mark_eV": -13.7, "upper_mark_eV": -5.7}, "Bi 6p": {"electrons_per_atom": 2.7, "centre_eV": null, "lower_mark_eV": null, "upper_mark_eV": -1.4}, "Te 5s": {"electrons_per_atom": 1.9, "centre_eV": -11.6, "lower_mark_eV": -13.3, "upper_mark_eV": -8.3}, "Te 5p": {"electrons_per_atom": 4.4, "centre_eV": -3.14, "lower_mark_eV": -5.9, "upper_mark_eV": -1.6}, "S 3p": {"electrons_per_atom": 4.6, "centre_eV": -3.34, "lower_mark_eV": -5.7, "upper_mark_eV": -1.6}}, "states_at_the_fermi_level_per_eV_per_atom": 0.025, "mean_states_per_eV_per_atom_in_ranges_from_the_fermi_level": {"−1.5 to 0 eV": 0.21, "−0.3 to 0 eV": 0.027, "0 to 0.3 eV": 0.12, "0 to 1.5 eV": 0.58}, "shares_at_the_fermi_level_percent": {"Bi 6p": 72, "Te 5p": 10, "Te 5s": 8, "Bi 6s": 3, "S 3p": 2, "the rest": 5}, "states_at_the_fermi_level_per_eV_per_atom_of_its_element": {"Bi 6s": 0.002, "Bi 6p": 0.037, "Te 5s": 0.006, "Te 5p": 0.007, "S 3p": 0.003}}, "ground_state": {"method": "r²SCAN+rVV10", "program": "our DFT code", "energy_above_hull_meV_per_atom": 53, "magnetic_order": "none"}, "notes_on_the_results": {"notes": ["Part of Bi 6p lies far down, among the s bands, which pull its lower mark down to −9.5 eV, and can pull its centre too, which comes out at −3.82 eV, so neither is given as a value.", "Within 1.5 eV of the Fermi level the density of states, per eV and atom and averaged over about 0.1 eV, is highest (0.95) at +0.95 eV. Within 1.5 eV of the Fermi level it is lowest (0.021) at −0.05 eV.", "The remaining notes are on the crystal's structure and ground state.", "Another structure of this formula, one built by analogy with a form of Bi₃Te₂Se, in space group P-3m1 too but with its atoms arranged differently, lies 48 meV per atom below the crystal.", "The ground state's bands, in r²SCAN+rVV10, touch or overlap only slightly, and that functional can close a real gap."]}, "run_times": {"this_property": ["Our DFT code, r²SCAN+rVV10 single point with density of states (12 atoms, 192 k-points, 972-point k-mesh for the density of states): 27 s on 16 vCPUs (AMD EPYC)."]}}